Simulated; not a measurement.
{"formula": "CsZn2NpCl8", "space_group": "R-3", "property": "relaxed structure and formation energy", "method": {"name": "r²SCAN+rVV10", "program": "dft", "known_error": "On compounds of Pa to Cm in our tests, with or without rVV10, it missed over 50 measured formation enthalpies by 0.07 to 0.08 eV per atom and 147 volumes by 2.2% on average."}, "notes": ["A learned potential took the relaxation's first steps, and DFT finished it. No distortion of lower symmetry was looked for, except any that an order of spins or orbitals brings, so the crystal may be unstable against one.", "The values with spin–orbit coupling rest on a further run, with no atom moved and the spins started along c. All the others leave it out. With Pa to Cm we haven't tested the coupling's effect on the formation energy against measurement, and it can differ much between functionals and between programs.", "The hull is built from a list of measured and predicted phases of these elements, in the same method. Most of those were relaxed by a learned potential and then loosely by DFT, which in a few left the potential's cell as it was.", "In our tests the cohesive energies of Th to Cm missed by up to 1 eV per atom.", "A label such as Cl1 counts that element's sites, in the structure's order.", "The formation energy is relative to bcc Cs, hcp Zn, α-Np and Cl₂ molecules.", "Our list of phases has no other structure of this formula, so none was compared.", "A partly filled 5f shell has several states in r²SCAN, and a calculation can end in one that is up to 0.1 eV per atom above the lowest, with another gap and another ranking of the magnetic orders.", "The moments on neptunium are the spins alone, without the orbital moment, which opposes the spin and is usually as large or larger. The real moments on neptunium, and their order, may be quite different, or they may vanish.", "Neptunium has no stable isotope, so this crystal is radioactive.", "r²SCAN+rVV10 can choose the wrong magnetic order, or give one to a crystal that really has none."], "caution": "Some of these results are doubtful; see the notes after them.", "structure": {"cell": {"a": 6.405, "c": 28.137}, "sites": [["Cs", "3a", 0, 0, 0], ["Zn", "6c", 0, 0, 0.2557], ["Np", "3b", 0, 0, 0.5], ["Cl", "6c", 0, 0, 0.3332], ["Cl", "18f", 0.0167, 0.3398, 0.7756]], "relaxed_in": "r²SCAN+rVV10", "before_relaxation": {"source": "a calculated one from the Alexandria database", "space_group": "R-3", "cell": {"a": 6.549, "c": 31.488}, "sites": [["Cs", "3a", 0, 0, 0], ["Zn", "6c", 0, 0, 0.2463], ["Np", "3b", 0, 0, 0.5], ["Cl", "6c", 0, 0, 0.3165], ["Cl", "18f", 0.0008, 0.3321, 0.7804]]}}, "values": {"formation_energy_eV_per_atom": -1.929, "energy_above_hull_meV_per_atom": 51, "cohesive_energy_eV_per_atom": 3.56, "band_gap_eV": 1.94, "gap_is_direct": true, "least_direct_gap_eV": 1.94, "density_g_per_cm3": 3.91, "volume_Å3_per_atom": 27.77, "magnetic_order": "ferromagnetic", "kind_of_order_is_decided_in_this_method": false, "net_moment_μB_per_formula_unit": 4.0, "formation_energy_with_spin_orbit_eV_per_atom": -1.909, "band_gap_with_spin_orbit_eV": 1.89, "dimensions_of_bonding": 3, "is_polar": false, "nearest_neighbours_Å": {"Zn–Cl": 2.18, "Np–Cl": 2.75, "Cs–Cl": 3.69}, "neighbours": {"Cs": "12 Cl (6 at 3.69 and 6 at 3.70 Å) [CsCl₁₂ cuboctahedron]", "Zn": "4 Cl (1 at 2.18 and 3 at 2.30 Å) [ZnCl₄ tetrahedron, angles 106 to 112°]", "Np": "6 Cl at 2.75 Å [NpCl₆ octahedron]", "Cl1": "1 Zn at 2.18 Å and 3 Cs at 3.70 Å", "Cl2": "1 Zn at 2.30 Å, 1 Np at 2.75 Å and 1 Cs at 3.69 Å"}, "lowest_mixture_of_other_formulas": [{"formula": "CsZn2Cl5", "space_group": "P31m", "share_of_atoms": 0.667, "formation_energy_eV_per_atom": -1.703, "structure_is_from": "our own calculations"}, {"formula": "NpCl3", "space_group": "P6_3/m", "share_of_atoms": 0.333, "formation_energy_eV_per_atom": -2.533, "structure_is_from": "the Materials Project"}], "energy_above_that_mixture_meV_per_atom": 51}, "notes_on_the_results": {"notes": ["The lowest orders that were compared lie within 1 meV per magnetic atom of each other, so in this method the crystal would order only below about 10 K, if at all, unless other pairs of spins couple more strongly.", "The crystal's relaxation moved far from the starting structure.", "Through its 4 Cl, Zn shares corners with 3 Np. Through its 6 Cl, Np shares corners with 6 Zn. That count leaves out Cs.", "The magnetic order is undecided, since the lowest states are too close to rank with confidence.", "The band gap is direct, at Γ. Both edges of the gap belong to the majority spin. The conduction bands are as low at the zone-boundary point k = (0, 0, 1.5), to within 0.01 eV. r²SCAN puts the filled 5f levels of neptunium too high and the empty ones too low, so the real gap may be much wider than r²SCAN's, as it was by 1.5 to 2 eV in our tests of three dioxides. Here k is in the reciprocal axes of the conventional cell."]}, "run_times": {"relaxation_and_ground_state": ["The learned potential PET-OMat, first guess at the structure, which DFT may not use (12 atoms): 9 s on 4 vCPUs (AMD EPYC).", "r²SCAN+rVV10 single point, 2 runs (12 atoms, 32 k-points, spin-polarised): 39 s (light settings) and 92 s on 4 vCPUs (Intel Xeon).", "r²SCAN+rVV10 single point, 11 runs (spin-polarised): from 11 s (12 atoms, 128 k-points, light settings) to 3.7 min (24 atoms, 100 k-points) on 16 vCPUs, summing to 9.0 min.", "r²SCAN+rVV10 relaxation, 2 runs (12 atoms, 32 k-points, spin-polarised): 60 s (2 steps) and 2.5 min (9 steps) on 16 vCPUs (Intel Xeon).", "r²SCAN+rVV10 single point with band energies, 3 runs (12 atoms, spin-polarised): from 14 s (25 k-points, bands at 12 k-points) to 87 s (200 k-points, bands at 52 k-points) on 16 vCPUs, summing to 2.8 min.", "r²SCAN+rVV10+SOC single point with band energies (12 atoms, 25 k-points, bands at 12 k-points): 1.8 min on 16 vCPUs (Intel Xeon).", "Together these used 4.7 vCPU-hours."]}}